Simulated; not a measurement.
{"formula": "AgCrF5", "space_group": "C2/m", "property": "band gap", "method": {"name": "HSE06, without phonons or spin–orbit coupling", "program": "dft", "known_error": "In our tests on 44 magnetic insulators of 3d metals, HSE06 missed the measured gap, mostly an edge of absorption, by 0.7 eV on average, and was usually too wide."}, "notes": ["Whether the gap is direct is judged in the zone of the magnetic cell, which is twice as large as the crystal's primitive cell and folds its bands.", "HSE06 can hold up moments and open a false gap in a compound that is really a metal, as many with one d electron or a mixed valence are.", "The remaining notes are on the crystal's structure and ground state.", "r²SCAN+U can choose the wrong magnetic order, or give one to a crystal that really has none."], "values": {"band_gap_eV": 2.15, "gap_type": "indirect, but nearly direct", "least_direct_gap_eV": 2.17, "sizes_of_the_largest_moments_within_atomic_spheres_μB": {"Cr": 2.4, "Ag": 0.64}}, "structure": {"cell": {"a": 7.259, "b": 7.937, "c": 3.828, "beta": 116.25}, "sites": [["Ag", "2a", 0, 0, 0], ["Cr", "2b", 0, 0.5, 0], ["F", "2d", 0, 0.5, 0.5], ["F", "4g", 0, 0.2621, 0], ["F", "4i", 0.2088, 0, 0.7475]], "relaxed_in": "r²SCAN+U (U = 1 eV on Cr)", "starting_structure": "a calculated one from the Alexandria database"}, "ground_state": {"method": "r²SCAN+U", "program": "dft", "energy_above_hull_meV_per_atom": 33, "band_gap_eV": 0.49, "magnetic_order": "antiferromagnetic"}, "notes_on_the_results": {"notes": ["The remaining notes are on the crystal's structure and ground state.", "The crystal's relaxation began in space group Immm with 7 atoms in the primitive cell, and didn't keep that symmetry."]}, "run_times": {"this_property": ["HSE06 single point with band energies (14 atoms, 36 k-points, bands at 9 k-points, spin-polarised): 43 s on 16 vCPUs (AMD EPYC)."]}}